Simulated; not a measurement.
{"formula": "U2IrC2", "space_group": "I4/mmm", "property": "magnetic ground state among collinear orders", "method": {"name": "r²SCAN", "program": "dft", "known_error": "On compounds of Ce, Yb and the actinides in our tests, it told rightly whether a magnet has a net moment or is an antiferromagnet in 29 of 41, and gave moments to 30 of 43 that have no magnetic order. Its competing phases and elements may have used any of our builds. Put on one zero, their energies agreed within 0.13 meV per atom in nine of ten, but about one magnetic run in fifty ended in another state."}, "notes": ["The moments are spins alone, and a site's is that within a sphere whose radius is about 0.4 of its atom's shortest bond.", "The values with spin–orbit coupling rest on a further run, with no atom moved and the spins started along c. All the others leave it out. A small change in an actinide's spin doesn't show that the coupling matters little.", "The polarisation is averaged over about 0.1 eV.", "A partly filled 5f shell has several states in r²SCAN, and a calculation can end in one that is up to 0.1 eV per atom above the lowest, with another gap and another ranking of the magnetic orders. In our tests, r²SCAN's volumes for metals with moments on uranium ran from 4% too small to 7% too large. In our tests against measurement, r²SCAN bound uranium's carbides too weakly, by 0.05 to 0.3 eV per atom, and most where they have least carbon.", "The moments on uranium are the spins alone, without the orbital moment, which opposes the spin and is usually as large or larger. The real moments on uranium, and their order, may be quite different, and in many such metals they vanish.", "The fillings of the 5f orbitals in these states weren't compared, so some of the difference between them may not be a coupling of the spins.", "DFT can miss strong correlation in the 5f bands of uranium, so the real states at the Fermi level may be quite different.", "r²SCAN can give a metal moments that are too large, or that the real one lacks, and can choose the wrong order."], "caution": "Some of these results are doubtful; see the notes after them.", "structure": {"cell": {"a": 3.494, "c": 12.516}, "sites": [["U", "4e", 0, 0, 0.3542], ["Ir", "2a", 0, 0, 0], ["C", "4e", 0, 0, 0.1697]], "relaxed_in": "r²SCAN", "starting_structure": "a measured one from the Crystallography Open Database"}, "values": {"magnetic_order": "ferromagnetic", "kind_of_order_is_decided_in_this_method": true, "net_moment_μB_per_formula_unit": 2.65, "magnetisation_T": 0.4, "site_moments_μB": {"U": 1.15, "Ir": -0.22, "C": -0.13}, "spin_polarisation_at_fermi_level_percent": 64, "with_spin_orbit": {"sizes_of_spin_moments_μB": {"U": 1.01, "Ir": 0.18}, "net_spin_moment_μB_per_formula_unit": 2.41}, "without_it_on_the_same_k_points": {"sizes_of_spin_moments_μB": {"U": 1.18, "Ir": 0.22}, "net_spin_moment_μB_per_formula_unit": 2.76}, "list_of_orders": [{"order": "parallel spins", "energy_meV_per_magnetic_atom": 0}, {"order": "spins opposed in none of the U–U pairs at 3.49 Å, all at 3.59 Å and none at 3.65 Å", "energy_meV_per_magnetic_atom": 26}, {"order": "spins opposed in none of the U–U pairs at 3.49 Å, none at 3.59 Å and all at 3.65 Å", "energy_meV_per_magnetic_atom": 44}, {"order": "spins opposed in half of the U–U pairs at 3.49 Å, 1/4 at 3.59 Å and none at 3.65 Å", "energy_meV_per_magnetic_atom": 44}, {"order": "spins opposed in all of the U–U pairs at 3.49 Å, half at 3.59 Å and none at 3.65 Å", "energy_meV_per_magnetic_atom": 55}]}, "ground_state": {"method": "r²SCAN", "program": "dft", "energy_above_hull_meV_per_atom": 0}, "notes_on_the_results": {"notes": ["By their coarse meshes of k-points, the list's energies can be several meV off.", "This is the lowest state found from ten collinear starts. The list's distances and energies, per U, are from rougher runs with fewer k-points, on the structure relaxed from parallel spins. With the two compared states relaxed and with the full k-points, the best other state (spins opposed in half of the pairs at 3.49 Å, half at 3.59 Å and none at 3.65 Å) lies 25 meV per U higher. The list leaves out further states, from +52 up.", "The best other state, which lay at +52 meV per U in the rougher runs, has relaxed into a structure that differs from the ground state's by a strain of up to 2.8%. A start with parallel spins that is relaxed from there reaches no clearly lower form.", "Spin–orbit coupling takes the ground state's density of states at the Fermi level from 0.67 to 0.87 per eV per atom. So large a change may come from a sharp peak, and is then unreliable."]}}